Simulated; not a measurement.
{"formula": "Na2CoHfF8", "space_group": "Cmmm", "property": "magnetic ground state among collinear orders", "method": {"name": "r²SCAN+U (U = 2.3 eV on Co)", "program": "dft", "known_error": "On oxides and halides with a U in our tests, it told rightly whether a magnet has a net moment or is an antiferromagnet in 158 of 184, missed measured ordered moments by 0.3 μB on average, and gave an order to 10 of 11 that really have none. Its competing phases and elements may have used any of our builds. Put on one zero, their energies agreed within 0.13 meV per atom in nine of ten, but about one magnetic run in fifty ended in another state."}, "notes": ["The moments are spins alone, and a site's is that within a sphere whose radius is about 0.4 of its atom's shortest bond.", "A label such as F1 counts that element's sites, in the structure's order.", "The values with spin–orbit coupling rest on a further run, with no atom moved and the spins started along c. All the others leave it out.", "In our tests on five chlorides and bromides, the gap in r²SCAN with a U was up to 1.5 eV too narrow. We have tested no fluoride, whose gap may be several eV too narrow."], "caution": "Some of these results are doubtful; see the notes after them.", "values": {"magnetic_order": "ferromagnetic", "kind_of_order_is_decided_in_this_method": false, "net_moment_μB_per_formula_unit": 3.0, "magnetisation_T": 0.21, "site_moments_μB": {"Co": 2.56, "F1": 0.04}, "with_spin_orbit": {"sizes_of_spin_moments_μB": {"Co": 2.55}, "net_spin_moment_μB_per_formula_unit": 3.0}, "without_it_on_the_same_k_points": {"sizes_of_spin_moments_μB": {"Co": 2.56}, "net_spin_moment_μB_per_formula_unit": 3.0}, "list_of_orders": [{"order": "spins opposed in half of the Co–Co pairs at 5.01 Å and all at 6.59 Å", "energy_meV_per_magnetic_atom": -0.2}, {"order": "spins opposed in all of the Co–Co pairs at 5.01 Å and all at 6.59 Å", "energy_meV_per_magnetic_atom": -0.2}, {"order": "spins opposed in none of the Co–Co pairs at 5.01 Å and all at 6.59 Å", "energy_meV_per_magnetic_atom": -0.1}, {"order": "spins opposed in half of the Co–Co pairs at 5.01 Å and none at 6.59 Å", "energy_meV_per_magnetic_atom": 0.0}, {"order": "parallel spins", "energy_meV_per_magnetic_atom": 0}]}, "structure": {"cell": {"a": 6.931, "b": 7.249, "c": 6.594}, "sites": [["Na", "4k", 0, 0, 0.2358], ["Co", "2b", 0.5, 0, 0], ["Hf", "2c", 0.5, 0, 0.5], ["F", "4g", 0.2268, 0, 0], ["F", "4h", 0.2129, 0, 0.5], ["F", "8n", 0, 0.3176, 0.2691]], "relaxed_in": "r²SCAN+U (U = 2.3 eV on Co)", "starting_structure": "a calculated one from the Alexandria database"}, "ground_state": {"method": "r²SCAN+U", "program": "dft", "energy_above_hull_meV_per_atom": 73}, "notes_on_the_results": {"notes": ["By their coarse meshes of k-points, the list's energies can be several meV off.", "The lowest orders that were compared lie within 1 meV per magnetic atom of each other, so in this method the crystal would order only below about 10 K, if at all, unless other pairs of spins couple more strongly.", "The magnetic order is undecided, since the lowest states are too close to rank with confidence. One of them has opposed spins and no net moment, and the values are for another.", "No state is clearly lower than this one, of those found from seven collinear starts. The list's distances and energies, per Co, are from rougher runs with fewer k-points, on the structure relaxed from parallel spins. With the full k-points, and relaxed only where that promised a gain, the best other state lies 0.2 meV per Co lower. That is so slight that parallel spins are shown by convention. The list leaves out further states, from 0.0 up.", "The electrons with a U may settle in several states, and this is the lowest that a search found in this cell."]}}